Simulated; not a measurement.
{"material": "V₃Pt on O-terminated diamond(001)", "family": "contacts to diamond", "design": {"semiconductor": "diamond", "face": "(001)", "contact": "V3Pt", "termination": "O"}, "name": "V₃Pt on O-terminated diamond(001)", "semiconductor": "diamond", "semiconductor_face": "(001)", "contact": "V3Pt", "contact_structure": "relaxed from COD 1538794", "contact_space_group": "Pm-3n", "spin": "none, so any magnetic order is left out", "terminating_element": "O", "segregated_element": null, "method": "Periodic cells of alternating semiconductor and contact, each with two interfaces and its own orientation of the contact, which takes the strain. The learned potential PET-MAD chose each cell's endings and arrangement. Our DFT code then relaxed all but the semiconductor's middle in r²SCAN (PAW, 480 eV). A barrier joins r²SCAN's Fermi level to the bulk's HSE06 band edges through the electrostatic potential in that middle, with spin–orbit coupling in the valence edge. It and the interface energy are means of the cell's two interfaces. The interface energy is against the bulk semiconductor and the strained contact, whose strain energy is the learned potential's, at the chemical potentials given, which are in the middle of any range that is left free, and against the pure element for any added atoms. That with no reservoir has each cell at the potentials that favour it least, of those that the two crystals allow. A relaxation has settled once its forces are under 0.12 eV/Å and the next step promises under 0.03 eV, or once they are under 0.35 eV/Å and two steps have gained under 0.03 eV.", "check_against_measurements": {"summary": "This method failed its comparison with measurements on such contacts. Against published hole barriers of 38 contacts on bare or terminated diamond, it was 0.62 eV off (root mean square), and 0.31 eV too high on average. The difference between two contacts or terminations was 0.66 eV off, which ties with the 0.67 eV of predicting none. Compounds and interface energies are unchecked. That comparison came before terminated faces were made to keep their order, and a rerun of most of those cases was no better. The calculated gap is 5.30 eV, against a measured 5.47 (as quoted by Baumann and Nemanich, Journal of Applied Physics 83, 2072, 1998). So these values are this method's, and aren't known to be a real contact's.", "properties": {}}, "notes": ["with one cell, the barrier is that of the arrangement found, and another search could give a different one", "the interface energy includes the added atoms' binding, against their own gas or crystal, so it can be negative", "every interface is clean and at 0 K; the search lets the outer 3 to 4 Å of each crystal mix, which for a reactive metal can take up most or all of the contact, as that may be only 11 Å thick", "the search is short and can miss the lowest arrangement, and the barriers have no image lowering or band bending", "the k-mesh is shifted to leave out the zone's centre, so states at a band's very edge aren't sampled; a negative barrier means that the Fermi level lies in the band, and its size is rough", "VASP supplied the band edges' small steps from the k-mesh to the true extrema, and the spin–orbit shift", "each face has one terminating atom for each of its outer atoms, and the search favoured arrangements that keep that layer on it under the contact"], "electron_barrier_eV": 2.43, "hole_barrier_eV": 2.87, "hse06_band_gap_eV": 5.3, "interface_energy_J_per_m2": -2.65, "interface_energy_with_no_reservoir_J_per_m2": -2.65, "values_are": "means over the cells", "cells_without_a_result": 0, "barrier_standard_error_eV": 0.52, "barrier_standard_error_is": "from the 0.52 eV by which such a contact's cells usually scatter", "chemical_potentials_against_the_elements_eV": {"C": 0.0, "V": -0.32, "Pt": -0.97}, "cells": [{"contact_face": "(100)", "contact_strains_percent": [5.3, 5.3], "area_angstrom2": 25.4, "formula": "C80O8Pt7V21", "electron_barrier_eV": 2.43, "hole_barrier_eV": 2.87, "interface_energy_J_per_m2": -2.65, "rough_electron_barriers_at_the_semiconductors_upper_and_lower_faces_from_the_field_in_its_middle_eV": [1.98, 2.87], "k_mesh": [6, 6, 1], "largest_force_eV_per_angstrom": 0.223, "relaxation_settled": true, "thickest_mixed_layer_angstrom": 0.0, "contact_atoms": 28, "contact_atoms_over_3.6_angstrom_from_the_semiconductors": 23, "structure_from_the_learned_potential": {"lattice_angstrom": [[5.035, 0.0, 0.0], [0.0, 5.035, 0.0], [-1.26, -1.157, 36.51]], "species": ["V", "V", "Pt", "Pt", "V", "V", "V", "O", "O", "O", "O", "C", "C", "C", "C", "C", "C", "C", "C", "C", "C", "C", "C", "C", "C", "C", "C", "C", "C", "C", "C", "C", "C", "C", "C", "C", "C", "C", "C", "C", "C", "C", "C", "C", "C", "C", "C", "C", "C", "C", "C", "C", "C", "C", "C", "C", "C", "C", "C", "C", "C", "C", "C", "C", "C", "C", "C", "C", "C", "C", "C", "C", "C", "C", "C", "C", "C", "C", "C", "C", "C", "C", "C", "C", "C", "C", "C", "C", "C", "C", "C", "O", "O", "O", "O", "V", "V", "Pt", "V", "V", "V", "V", "Pt", "V", "V", "V", "Pt", "V", "V", "V", "Pt", "V", "V", "V", "Pt", "V"], "cartesian_positions_angstrom": [[2.599, 2.817, -11.796], [4.979, 2.819, -11.795], [3.791, 0.193, -11.81], [1.272, 0.923, -10.714], [1.266, 3.561, -9.536], [3.791, 1.308, -9.526], [3.789, 3.75, -9.486], [2.534, 4.99, -8.433], [5.024, 4.987, -8.425], [2.596, 2.507, -8.396], [4.979, 2.514, -8.39], [2.124, -0.002, -7.098], [0.392, 5.03, -7.094], [2.939, 2.521, -7.044], [4.628, 2.518, -7.04], [2.521, 1.255, -6.256], [0.004, 1.251, -6.251], [2.524, 3.776, -6.247], [5.044, 3.778, -6.242], [1.267, 3.721, -5.336], [1.264, 1.307, -5.348], [3.781, 1.198, -5.341], [3.779, 3.838, -5.338], [1.257, 5.039, -4.467], [3.776, 2.514, -4.466], [1.26, 2.512, -4.431], [3.778, 0.002, -4.431], [2.518, 2.518, -3.561], [2.518, 0.0, -3.561], [0.0, 2.518, -3.561], [0.0, 0.0, -3.561], [2.518, 3.777, -2.67], [2.518, 1.259, -2.67], [0.0, 3.777, -2.67], [0.0, 1.259, -2.67], [3.777, 1.259, -1.78], [3.777, 3.777, -1.78], [1.259, 1.259, -1.78], [1.259, 3.777, -1.78], [3.777, 2.518, -0.89], [3.777, 5.036, -0.89], [1.259, 2.518, -0.89], [1.259, 5.036, -0.89], [0.0, 0.0, 0.0], [0.0, 2.518, 0.0], [2.518, 0.0, 0.0], [2.518, 2.518, 0.0], [0.0, 1.259, 0.89], [0.0, 3.777, 0.89], [2.518, 1.259, 0.89], [2.518, 3.777, 0.89], [1.259, 3.777, 1.78], [1.259, 1.259, 1.78], [3.777, 3.777, 1.78], [3.777, 1.259, 1.78], [1.259, 0.0, 2.67], [1.259, 2.518, 2.67], [3.777, 0.0, 2.67], [3.777, 2.518, 2.67], [2.518, 2.518, 3.561], [2.518, 0.0, 3.561], [5.036, 2.518, 3.561], [5.036, 0.0, 3.561], [5.035, 1.257, 4.444], [5.03, 3.78, 4.445], [2.517, 1.26, 4.449], [2.516, 3.773, 4.448], [1.251, 1.262, 5.335], [3.782, 1.256, 5.33], [1.25, 3.774, 5.333], [3.778, 3.777, 5.335], [1.254, -0.001, 6.222], [3.783, 2.514, 6.219], [1.251, 2.519, 6.221], [3.781, 0.002, 6.221], [2.515, 2.516, 7.07], [2.519, 0.001, 7.094], [5.033, -0.002, 7.131], [5.037, 2.515, 7.141], [2.515, 3.748, 7.947], [2.517, 1.288, 7.956], [5.031, 3.798, 8.046], [5.038, 1.232, 8.05], [1.302, 3.769, 8.889], [3.728, 3.773, 8.893], [3.738, 1.248, 8.898], [1.3, 1.246, 8.9], [1.298, 2.51, 9.734], [3.738, 2.51, 9.731], [1.698, -0.012, 9.734], [3.342, -0.009, 9.737], [0.019, 2.553, 10.555], [2.534, 2.504, 10.602], [3.717, 0.006, 11.057], [1.321, 0.011, 11.055], [5.042, 4.044, 12.086], [2.516, 0.129, 12.697], [5.03, 1.605, 13.234], [2.515, 2.75, 13.226], [5.04, 4.145, 14.254], [1.328, 1.585, 15.4], [3.72, 1.586, 15.407], [2.522, 4.166, 15.36], [5.04, 4.13, 16.551], [2.52, 0.395, 17.737], [2.518, 2.872, 17.697], [5.04, 1.623, 17.722], [5.042, 4.143, 18.908], [1.299, 1.617, 20.042], [3.754, 1.619, 20.041], [2.526, 4.136, 20.045], [5.044, 4.143, 21.201], [2.524, 0.376, 22.384], [2.523, 2.847, 22.345], [5.042, 1.604, 22.374], [5.044, 4.055, 23.476]]}, "structure_relaxed_in_r2scan": {"lattice_angstrom": [[5.035, 0.0, 0.0], [0.0, 5.035, 0.0], [-1.128, -1.164, 36.572]], "species": ["V", "V", "Pt", "Pt", "V", "V", "V", "O", "O", "O", "O", "C", "C", "C", "C", "C", "C", "C", "C", "C", "C", "C", "C", "C", "C", "C", "C", "C", "C", "C", "C", "C", "C", "C", "C", "C", "C", "C", "C", "C", "C", "C", "C", "C", "C", "C", "C", "C", "C", "C", "C", "C", "C", "C", "C", "C", "C", "C", "C", "C", "C", "C", "C", "C", "C", "C", "C", "C", "C", "C", "C", "C", "C", "C", "C", "C", "C", "C", "C", "C", "C", "C", "C", "C", "C", "C", "C", "C", "C", "C", "C", "O", "O", "O", "O", "V", "V", "Pt", "V", "V", "V", "V", "Pt", "V", "V", "V", "Pt", "V", "V", "V", "Pt", "V", "V", "V", "Pt", "V"], "cartesian_positions_angstrom": [[2.448, 2.893, -11.802], [4.844, 2.909, -11.788], [3.645, 0.264, -11.868], [1.143, 0.919, -10.732], [1.284, 3.539, -9.565], [3.736, 1.284, -9.552], [3.792, 3.762, -9.552], [2.491, 4.995, -8.436], [5.006, 5.002, -8.42], [2.594, 2.531, -8.393], [4.954, 2.525, -8.4], [2.116, -0.0, -7.106], [0.38, 5.037, -7.103], [2.932, 2.522, -7.055], [4.624, 2.521, -7.055], [2.516, 1.257, -6.258], [-0.003, 1.257, -6.251], [2.516, 3.782, -6.253], [5.036, 3.782, -6.251], [1.258, 3.723, -5.345], [1.259, 1.31, -5.346], [3.772, 1.2, -5.341], [3.777, 3.84, -5.34], [1.26, 5.034, -4.469], [3.777, 2.52, -4.468], [1.258, 2.518, -4.435], [3.776, 0.002, -4.429], [2.518, 2.518, -3.561], [2.518, 0.0, -3.561], [0.0, 2.518, -3.561], [0.0, 0.0, -3.561], [2.518, 3.777, -2.67], [2.518, 1.259, -2.67], [0.0, 3.777, -2.67], [0.0, 1.259, -2.67], [3.777, 1.259, -1.78], [3.777, 3.777, -1.78], [1.259, 1.259, -1.78], [1.259, 3.777, -1.78], [3.777, 2.518, -0.89], [3.777, 5.036, -0.89], [1.259, 2.518, -0.89], [1.259, 5.036, -0.89], [0.0, 0.0, 0.0], [0.0, 2.518, 0.0], [2.518, 0.0, 0.0], [2.518, 2.518, 0.0], [0.0, 1.259, 0.89], [0.0, 3.777, 0.89], [2.518, 1.259, 0.89], [2.518, 3.777, 0.89], [1.259, 3.777, 1.78], [1.259, 1.259, 1.78], [3.777, 3.777, 1.78], [3.777, 1.259, 1.78], [1.259, 0.0, 2.67], [1.259, 2.518, 2.67], [3.777, 0.0, 2.67], [3.777, 2.518, 2.67], [2.518, 2.518, 3.561], [2.518, 0.0, 3.561], [5.036, 2.518, 3.561], [5.036, 0.0, 3.561], [5.036, 1.258, 4.448], [5.031, 3.777, 4.446], [2.515, 1.259, 4.452], [2.519, 3.776, 4.454], [1.252, 1.26, 5.342], [3.782, 1.257, 5.338], [1.249, 3.775, 5.336], [3.783, 3.776, 5.343], [1.254, -0.002, 6.228], [3.782, 2.515, 6.228], [1.245, 2.519, 6.229], [3.778, 0.0, 6.233], [2.514, 2.517, 7.086], [2.514, 0.003, 7.106], [5.036, -0.003, 7.139], [5.031, 2.517, 7.154], [2.514, 3.752, 7.966], [2.516, 1.286, 7.971], [5.031, 3.799, 8.057], [5.029, 1.231, 8.055], [1.299, 3.779, 8.911], [3.729, 3.782, 8.912], [3.732, 1.254, 8.915], [1.294, 1.247, 8.908], [1.296, 2.511, 9.742], [3.742, 2.517, 9.746], [1.686, -0.003, 9.77], [3.342, -0.0, 9.771], [0.001, 2.534, 10.56], [2.517, 2.507, 10.603], [3.725, 0.016, 11.07], [1.308, 0.016, 11.07], [5.034, 4.033, 12.162], [2.516, 0.098, 12.723], [5.034, 1.669, 13.262], [2.516, 2.847, 13.282], [5.034, 4.225, 14.33], [1.327, 1.667, 15.433], [3.706, 1.668, 15.433], [2.516, 4.271, 15.432], [5.033, 4.243, 16.641], [2.517, 0.489, 17.781], [2.516, 2.94, 17.719], [5.034, 1.705, 17.758], [5.034, 4.179, 18.917], [1.29, 1.663, 20.085], [3.736, 1.662, 20.085], [2.516, 4.187, 20.071], [5.037, 4.254, 21.221], [2.516, 0.432, 22.443], [2.518, 2.883, 22.344], [5.03, 1.677, 22.43], [5.046, 4.089, 23.493]]}}], "run_times": ["structure search with the learned potential PET-MAD (116 atoms): 693 s on 16 vCPUs (Intel Xeon).", "r²SCAN relaxation in our DFT code (116 atoms): 533 s on 16 vCPUs (AMD EPYC).", "r²SCAN single point in our DFT code (116 atoms): 600 s on 16 vCPUs (AMD EPYC)."]}